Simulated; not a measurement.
{"formula": "ScMg3Ag2", "space_group": "Pmc2_1", "property": "electric field gradients and quadrupole couplings", "method": {"name": "r²SCAN", "program": "dft", "known_error": "In our tests on 74 crystals, 83 quadrupole couplings of various elements lay typically 10% from the measured ones, and within 25% four times in five, though small ones can be far off."}, "notes": ["The gradients are for atoms at rest. Vzz is the tensor's principal value of largest size. A coupling is the size of eQVzz/h, for the isotope's tabulated quadrupole moment Q (Stone, IAEA, INDC(NDS)-0833, 2021). A site's number counts its element's sites in the structure's order."], "caution": "Some of these results are doubtful; see the notes after them.", "values": {"sites": {"Sc": {"Vzz_1e21_V_per_m2": -1.95, "asymmetry": 0.79, "Vzz_axis": "towards a neighbouring Sc", "isotope": "45Sc", "quadrupole_coupling_size_MHz": 10.4, "highest_NQR_line_MHz": 2.07}, "Mg1": {"Vzz_1e21_V_per_m2": -1.0, "asymmetry": 0.75, "isotope": "25Mg", "quadrupole_coupling_size_MHz": 4.83, "highest_NQR_line_MHz": 1.33}, "Mg2": {"Vzz_1e21_V_per_m2": 1.02, "asymmetry": 0.06, "isotope": "25Mg", "quadrupole_coupling_size_MHz": 4.92, "highest_NQR_line_MHz": 1.48}, "Mg3": {"Vzz_1e21_V_per_m2": 0.44, "asymmetry": 0.15, "isotope": "25Mg", "quadrupole_coupling_size_MHz": 2.09, "highest_NQR_line_MHz": 0.625}, "Ag1": {"Vzz_1e21_V_per_m2": 4.26, "asymmetry": 0.12}, "Ag2": {"Vzz_1e21_V_per_m2": 8.2, "asymmetry": 0.84}}}, "structure": {"cell": {"a": 4.574, "b": 8.532, "c": 6.216}, "sites": [["Sc", "2a", 0, 0.0496, 0], ["Mg", "2a", 0, 0.3096, 0.3716], ["Mg", "2b", 0.5, 0.1985, 0.7002], ["Mg", "2b", 0.5, 0.4402, 0.0804], ["Ag", "2a", 0, 0.3694, 0.8126], ["Ag", "2b", 0.5, 0.1229, 0.267]], "relaxed_in": "r²SCAN", "starting_structure": "a calculated one from the Alexandria database"}, "ground_state": {"method": "r²SCAN", "program": "dft", "energy_above_hull_meV_per_atom": 24, "magnetic_order": "none"}, "notes_on_the_results": {"notes": ["At Mg1, Mg2, Mg3, Ag1 and Ag2, a coarser mesh of k-points may change the gradient by up to a quarter, or by 0.04 × 10²¹ V/m² where it is small.", "Where the asymmetry is near 1, Vzz's sign and axis say little."]}, "run_times": {"this_property": ["r²SCAN single point with electric field gradients (12 atoms, 792 k-points): 34 s on 16 vCPUs (AMD EPYC).", "r²SCAN single point with electric field gradients (12 atoms, 360 k-points): 33 s on 4 vCPUs (AMD EPYC).", "Together these used 11 vCPU-minutes."]}}